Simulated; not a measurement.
{"formula": "MgAl2O4", "space_group": "Fd-3m", "property": "barrier to an ion's migration", "of": {"ion": "Mg", "charge": 2, "mechanism": "interstitial", "path": "the easiest"}, "method": {"name": "r²SCAN in a supercell, on paths from nudged elastic bands in the learned potential PET-OMat", "program": "The DFT code, with UPET 0.3.1 and ASE 3.30 for the paths", "known_error": "For insulators' own interstitials we have compared only four barriers with measurements, and plain r²SCAN was 0.2 to 0.4 eV too low for F in three fluorites, and 0.06 for Ag in AgBr."}, "notes": ["The barrier is the least energy, above the lowest form of one isolated interstitial, at which the hops that were found join into an endless path. The energy to make the interstitial, its binding to other defects, and zero-point motion are left out.", "Each energy has its own size correction, for the strain between the defect and its periodic copies, which the potential finds in a cell of 224 atoms.", "The ions may move in turn, so at the saddle the one that moves farthest needn't be in the bottleneck.", "Within one search, any second potential only recalculates the energies, with no atom moved, and its figures aren't given here.", "The search follows a limited number of forms and hops, and can miss a lower path.", "Fixed settings of the search for hops, unless a run says otherwise: BFGS relaxes the defect's forms to 0.015 eV/Å or for 150 steps, whichever comes first. A band starts with 5 to 9 images between its ends, and has springs of 1 eV/Å² and the improved tangent. FIRE moves it to 0.3 eV/Å or for 25 steps, and then, with its top image climbing and looser limits for the others, to 0.04 eV/Å or for 80 steps. A band that passes a resting place is split there. A top image that hasn't settled is then moved on its own, by BFGS. A hop is given up if its ends relax to other places, if over 0.12 eV/Å is left on its top image, or if an atom jumps over 2.2 Å between images. In a larger cell BFGS relaxes each form and saddle to 0.01 eV/Å or for 110 steps, with a saddle kept from moving along its band. Any band still running 120 minutes into the search is stopped, and so is any relaxation at 180 minutes.", "Fixed settings of DFT's correction of a hop: it takes up to 10 quasi-Newton steps, which start from the potential's force constants and move no atom over 0.2 Å. They end once the next is predicted to change the energy by under 0.02 eV, or 0.06 after the last that is allowed, and that change is added. A saddle whose first forces reach 0.15 eV/Å (rms) is also tested by a step off it.", "The remaining notes are on the crystal's structure and ground state.", "The gap in r²SCAN is typically 20 to 30% too narrow, by our tests."], "caution": "Some of these results are doubtful; see the notes after them.", "structure": {"origin_choice": 2, "cell": {"a": 8.084}, "sites": [["Mg", "8a", 0.125, 0.125, 0.125], ["Al", "16d", 0.5, 0.5, 0.5], ["O", "32e", 0.2636, 0.2636, 0.2636]], "relaxed_in": "r²SCAN", "starting_structure": "a measured one from the Crystallography Open Database"}, "values": {"barrier_eV": 0.24, "path_crosses_the_crystal": "in all three directions", "hops_calculated_in_DFT": [{"between": "two like forms of the interstitial", "atoms_move_by_Å": [1.41, 1.41], "saddle_above_the_lowest_form_eV": 0.24}], "neighbours_of_the_ion_that_moves_farthest": {"at_the_limiting_saddle": "3 O at 1.79 to 1.93 Å and 2 Mg at 2.47 to 2.89 Å", "nearest_other_atom_there": "O at 2.59 Å", "nearest_O_there_had_they_not_moved": "1.67 to 1.96 Å", "nearest_O_when_it_is_on_its_lattice_site": "4 at 1.94 Å"}, "size_correction_in_the_barrier_eV": -0.03, "by_the_learned_potential_alone": {"barrier_eV": 0.3, "energies_along_the_limiting_hop_without_size_correction_eV": [0.01, 0.14, 0.33, 0.23, 0.11, 0.23, 0.32, 0.13, 0.0], "limiting_hop_bows_by_Å": 0.0}}, "ground_state": {"method": "r²SCAN", "program": "dft", "energy_above_hull_meV_per_atom": 0, "magnetic_order": "none"}, "notes_on_the_results": {"notes": ["The supercell has 56 atoms and repeats every 8.1 Å, with the crystal's lattice held. The interstitial is made by adding Mg²⁺, against a uniform background charge, so no polaron goes with it. PET-MAD was tried first, but didn't reach the saddle of a hop that might decide the barrier.", "The potential's own values, the hops' lengths and the size corrections come from structures that the learned potential PET-OMat relaxed and DFT didn't. The potential was trained on PBE, and has no notion of charge.", "As the potential relaxes it, without DFT, the interstitial is a pair of Mg atoms 2.45 Å apart, in place of one on a site of Mg.", "The path passes a resting place that DFT didn't calculate, and that the potential, on a structure that it alone relaxed, puts within 0.11 eV of the lowest form. If DFT had it lower than that form, the barrier would be higher by the difference.", "In the potential, and before any correction for the cell's size, the limiting hop has a resting place on the way, 0.22 eV below the saddle.", "On the potential's interstitial and saddle, r²SCAN found forces of 0.27 eV/Å (rms). Relaxing them in r²SCAN moved atoms by up to 0.05 Å. That took 1 step for the interstitial and 1 step for the saddle."]}, "run_times": {"this_property": ["The learned potential PET-MAD, relaxations and nudged elastic bands for an interstitial's hops (57 atoms, minima and saddles relaxed again with 225 atoms): 88 s on 16 vCPUs (Intel Xeon).", "The learned potential PET-OMat, relaxations and nudged elastic bands for an interstitial's hops (57 atoms, at least 2 paths, minima and saddles relaxed again with 225 atoms): 2.3 min on 16 vCPUs (AMD EPYC).", "The learned potential PET-OMat, finite-difference Hessian to precondition DFT's steps, 2 runs (57 atoms): 38 to 40 s each on 4 vCPUs (AMD EPYC).", "r²SCAN single point, 5 runs (57 atoms, 1 k-point, charged cell): 12 to 13 s each on 4 vCPUs (Intel Xeon), summing to 63 s.", "Together these used 69 vCPU-minutes."]}}